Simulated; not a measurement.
{"formula": "SrAg4As2", "space_group": "P4_2/mnm", "property": "relaxed structure and formation energy", "method": {"name": "r²SCAN", "program": "dft", "known_error": "On compounds other than oxides and halides in our tests, it missed measured formation enthalpies by 0.06 eV per atom and volumes by 1.6% on average. Its competing phases and elements may have used any of our builds. Put on one zero, their energies agreed within 0.13 meV per atom in nine of ten, but about one magnetic run in fifty ended in another state."}, "notes": ["A learned potential took the relaxation's first steps, and DFT finished it. No distortion of lower symmetry was looked for, except any that an order of spins or orbitals brings, so the crystal may be unstable against one.", "The hull is built from a list of measured and predicted phases of these elements, in the same method. Most of those were relaxed by a learned potential and then loosely by DFT, which in a few left the potential's cell as it was.", "In our tests the cohesive energies of 22 transition metals missed by 0.4 eV per atom on average, and a compound carries its elements' errors in proportion.", "The states at the Fermi level are averaged over about 0.1 eV.", "The formation energy is relative to fcc Sr (ferromagnetic in r²SCAN, unlike the real metal; the moments lower that metal by about 8 meV per Sr atom), fcc Ag and black As (not its usual form)."], "caution": "Some of these results are doubtful; see the notes after them.", "structure": {"cell": {"a": 8.156, "c": 4.34}, "sites": [["Sr", "2a", 0, 0, 0], ["Ag", "8i", 0.1593, 0.5869, 0], ["As", "4f", 0.2832, 0.2832, 0]], "relaxed_in": "r²SCAN", "before_relaxation": {"source": "a calculated one from the Alexandria database", "space_group": "P4_2/mnm", "cell": {"a": 8.261, "c": 4.336}, "sites": [["Sr", "2a", 0, 0, 0], ["Ag", "8i", 0.1607, 0.5859, 0], ["As", "4f", 0.2828, 0.2828, 0]]}}, "values": {"formation_energy_eV_per_atom": -0.4, "energy_above_hull_meV_per_atom": 7, "cohesive_energy_eV_per_atom": 3.12, "band_gap_eV": 0.0, "states_at_fermi_level_per_eV_per_atom": 0.16, "unenhanced_sommerfeld_coefficient_mJ_per_K2_per_mol_of_atoms": 0.37, "density_g_per_cm3": 7.7, "volume_Å3_per_atom": 20.62, "magnetic_order": "none", "dimensions_of_bonding": 3, "is_polar": false, "nearest_neighbours_Å": {"Ag–As": 2.68, "Sr–As": 3.27}, "neighbours": {"Sr": "6 As (2 at 3.27 and 4 at 3.31 Å) [SrAs₆ octahedron, angles 82 to 98°]", "Ag": "3 As (1 at 2.68 and 2 at 2.74 Å) and 6 Ag (1 at 2.93, 1 at 2.96 and 4 at 3.02 Å)", "As": "6 Ag (2 at 2.68 and 4 at 2.74 Å) and 3 Sr (1 at 3.27 and 2 at 3.31 Å)"}, "shortest_distances_of_other_pairs_Å": {"Sr–Ag": 3.6}, "lowest_mixture_of_other_formulas": [{"formula": "Ag", "share_of_atoms": 0.5}, {"formula": "SrAs3", "space_group": "C2/m", "share_of_atoms": 0.286, "formation_energy_eV_per_atom": -0.731, "structure_is_from": "the Materials Project"}, {"formula": "SrAgAs", "space_group": "P6_3/mmc", "share_of_atoms": 0.214, "formation_energy_eV_per_atom": -0.923, "structure_is_from": "the Materials Project"}], "energy_above_that_mixture_meV_per_atom": 7}, "notes_on_the_results": {"notes": ["Through its 6 As, Sr shares edges with 2 Sr and 12 Ag, and corners with 8 Sr (Sr–As–Sr 139°) and 12 Ag. Through its 3 As, Ag shares edges with 3 Sr and 1 Ag, and corners with 3 Sr and 13 Ag (Ag–As–Ag 68 to 146°).", "Learned potentials relaxed some other structures of this formula and put them higher, and DFT didn't calculate them, so one may still be lower. The nearest is in space group R-3m, and is estimated to lie about 20 meV per atom higher.", "The relaxed crystal is itself among the listed phases, one from Alexandria.", "No lower state came from starting with parallel spins.", "Its electrons could fill whole bands, but these overlap the next by at least 0.72 eV."]}, "run_times": {"relaxation_and_ground_state": ["The learned potential PET-MAD, first guess at the structure, which DFT may not use (14 atoms): 13 s on 4 vCPUs (AMD EPYC).", "r²SCAN single point, 5 runs (14 atoms): from 9 s (108 k-points, light settings) to 20 s (300 k-points) on 4 vCPUs (AMD EPYC), summing to 74 s.", "r²SCAN relaxation (14 atoms, 160 k-points, 5 steps): 16 s on 16 vCPUs (AMD EPYC).", "r²SCAN single point with band energies (14 atoms, 160 k-points, bands at 103 k-points): 23 s on 16 vCPUs (AMD EPYC).", "Together these used 16 vCPU-minutes."]}}